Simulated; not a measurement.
{"material": "amorphous Ge₃₃Te₄₇Se₂₀", "nominal_atomic_percent": {"Ge": 33.0, "Se": 20.0, "Te": 47.0}, "how_its_cells_were_made": "A learned potential (a NEP) cooled 6 melts of about 100 atoms (starting temperature 1200 K) at 0.7 K/ps, under 0.3 GPa, and another, PET-MAD, annealed them. VASP, in r²SCAN+rVV10 without spin, then relaxed each glass's atoms and volume at 0 K. The melts were cooled under a load, which was chosen to bring six trial glasses near their measured densities. So fast a quench leaves more disorder than a real glass has, and the composition may really crystallise or unmix.", "cells": 6, "density": {"method": "The volume that VASP's r²SCAN+rVV10 gave after the learned potential's quench.", "known_error": "It was about 4% under the measured density in 32 chalcogenide glasses and films.", "g_per_cm3": 5.05}, "thermal_conductivity": {"method": "Calculated by the harmonic theory of Allen and Feldman, in r²SCAN+rVV10 without spin, by our plane-wave PAW DFT code. That relaxed each cell's atoms again at its volume, to 0.003 eV/Å, and found its force constants by perturbation theory, at 300 eV and Γ. They were interpolated to 4×4×4 wavevectors, with the long-ranged forces of the Born charges. Those forces are left out in cells 1, 5 and 6, and the levels there are smeared by 0.05 eV. A mode's diffusivity sums its couplings to the others by the heat flux, and we gave that sum's delta function a Gaussian's standard deviation of 0.31 to 0.32 meV, which is four spacings of the lower half of the modes. The modes have Bose–Einstein statistics, and the structure is frozen at every temperature. Anharmonicity, the long free paths of sound waves, any electrons' heat and a film's interfaces are left out.", "known_error": "It usually reads low, and it failed its check on changes. For about 35 chalcogenide glasses and films at room temperature, it gave a median of about 0.75 of the measured value, and 0.6 to 1.15 for eight in ten. Most bulk selenides read about 0.7, as did Ge₂Sb₂Te₅, the best-measured film, while one laboratory's films and two Te-rich glasses mostly read high. It followed the changes among bulk Ge–Ga–Se glasses, but among like tellurides it did worse than assuming none. Other temperatures are unchecked, and many such glasses soften or crystallise below 600 K.", "numerical_tests": "In tests on about ten chalcogenide cells, another k-point moved the value at 300 K by up to 4%, and the recommended 500 eV by about 1% at most. Leaving out the Born charges' forces lowered it by 2 to 6%. VASP's force constants, with our own sum, gave 7% more in one cell. Twice the atoms moved GeSe₂'s by −1 ± 3%.", "at_300_k_w_per_m_k": 0.13, "its_standard_error_over_the_cells": 0.004, "by_cell_at_300_k_w_per_m_k": {"1": 0.14, "2": 0.116, "3": 0.127, "4": 0.132, "5": 0.125, "6": 0.138}, "thermal_diffusivity_at_300_k_mm2_per_s": 0.107, "by_temperature_w_per_m_k": {"100 K": 0.121, "150 K": 0.126, "200 K": 0.128, "250 K": 0.129, "300 K": 0.13, "400 K": 0.13, "500 K": 0.13, "600 K": 0.131}, "notes_on_the_results": {"cautions": ["Cell 1: Its response to a field was very uneven, or off by over 10% by the program's estimate, so it was run again without the field."]}}, "minimum_thermal_conductivity": {"method": "Cahill and Pohl's formula, for comparison, with the speeds of sound from Voigt's averages of VASP's r²SCAN+rVV10 elastic constants. For those a learned potential proposed how the ions follow a strain.", "known_error": "It reads high. For about 35 chalcogenides, the value at 300 K was a median 1.3 times the measured one, and 1.1 to 2.1 for eight in ten. Such cells' Young's moduli average about 14% under the measured ones, so the speeds are probably a little low.", "longitudinal_and_transverse_speeds_km_per_s": [2.27, 1.25], "at_300_k_w_per_m_k": 0.26, "at_high_temperature_w_per_m_k": 0.26}, "thermodynamics": {"method": "Our harmonic sums over the same r²SCAN+rVV10 modes of our DFT code, at constant volume.", "known_error": "They weren't checked against measurements. They leave out anharmonicity, expansion, the glass transition and the configurational entropy.", "heat_capacity_j_per_g_k": {"100 K": 0.188, "150 K": 0.217, "200 K": 0.23, "250 K": 0.237, "300 K": 0.24, "400 K": 0.245, "500 K": 0.247, "600 K": 0.248}, "vibrational_entropy_at_300_k_j_per_k_and_mole_of_atoms": 44.8, "zero_point_energy_mev_per_atom": 22.8}, "vibrations": {"method": "Our sums over the same harmonic r²SCAN+rVV10 modes and Allen–Feldman diffusivities of our DFT code, with the cells pooled. A participation ratio is 1 where all atoms share a mode's energy equally.", "known_error": "They weren't checked against measurements. In four cells of various glasses, VASP's wavenumbers agreed within about 5 cm⁻¹ (root mean square). So small a cell describes the lowest band poorly, and overstates a localised mode's participation ratio.", "columns": ["per cent of the modes", "their mean diffusivity in mm²/s", "per cent of the conductivity at 300 K", "their mean participation ratio at Γ", "per cent of the infrared intensity at Γ, by the Born charges of cells 2, 3 and 4"], "by_wavenumber_per_cm": {"0 to 20": [2.9, 0.48, 13.3, 0.36, 0.3], "20 to 40": [10.1, 0.261, 25.7, 0.42, 1.4], "40 to 60": [13.6, 0.188, 24.7, 0.44, 3.8], "60 to 80": [14.4, 0.137, 19.1, 0.45, 4.4], "80 to 100": [10.7, 0.086, 8.8, 0.37, 3.9], "100 to 120": [5.2, 0.044, 2.2, 0.21, 4.7], "120 to 140": [4.5, 0.018, 0.7, 0.12, 5.4], "140 to 160": [6.2, 0.02, 1.1, 0.15, 7.6], "160 to 180": [5.4, 0.014, 0.7, 0.11, 7.6], "180 to 200": [4.3, 0.013, 0.5, 0.08, 9.4], "200 to 220": [5.8, 0.015, 0.8, 0.09, 13.9], "220 to 240": [6.5, 0.021, 1.2, 0.11, 14.6], "240 to 260": [4.9, 0.015, 0.6, 0.1, 12.2], "260 to 280": [3.3, 0.009, 0.3, 0.07, 4.7], "280 to 300": [1.9, 0.007, 0.1, 0.06, 4.8], "300 to 320": [0.2, 0.005, 0.0, 0.04, 1.3]}}, "dielectric_response": {"method": "Perturbation theory in r²SCAN+rVV10 by our DFT code, on one shifted k-point, with the ions' part from the harmonic modes at Γ. One soft mode can dominate that part in a cell, so these are medians over cells 2, 3 and 4.", "known_error": "These weren't checked against measurements, and defect levels in a quenched cell's gap can inflate them. In 99 chalcogenide cells the electronic constant was a median 6% above that of a method in VASP, and the static one 9%. In cells 2, 3 and 4, the program warned that the k-points may be too few for this response.", "electronic_dielectric_constant": 12.0, "static_dielectric_constant": 18.0, "mean_born_charges_e": {"Ge": 2.13, "Se": -1.72, "Te": -0.78}}, "run_times": ["r²SCAN+rVV10 relaxation, perturbation theory with a field and Allen–Feldman sums in our DFT code, 4 runs (100 atoms): 2,495 to 3,025 s each on 16 vCPUs (AMD EPYC).", "r²SCAN+rVV10 relaxation, perturbation theory and Allen–Feldman sums in our DFT code, 3 runs (100 atoms): 1,290 to 2,780 s each on 16 vCPUs (AMD EPYC)."]}